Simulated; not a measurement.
{"material": "Ca(001) on Ti-ended Ti₂AlN(0001) (211 MAX structure)", "family": "metal films on conducting carbides and nitrides", "design": {"metal": "Ca(001)", "substrate": "Ti2AlN(0001):Ti"}, "interface": "Ca(001) on Ti-ended Ti₂AlN(0001) (211 MAX structure)", "metal_structure": "fcc", "model": "A clean film on a clean face, at 0 K. It is strained to a common cell with at least six of its atoms to a layer, and never to a smaller one or a multiple of that, even where the two lattices match, so it usually meets the face at many different sites. The work of adhesion is the work to part them, or twice the metal's surface energy if that is less. The contact angle follows from it by the Young–Dupré equation.", "method": "r²SCAN+rVV10 with PAW at 450 eV, in the DFT code. The learned potential PET-MAD searched for the face's reconstruction and the film's placing, and DFT relaxed the lowest that it found, with the ceramic's lower half held and the film's outer layers rigid. There is no dipole correction. Each material's crystal and surface energy, and an insulator's band edges, were calculated once beforehand, and aren't among this design's timed runs.", "check_against_measurements": {"summary": "The work of adhesion was compared with published wetting, mostly read at second hand (Samsonov 1980, Xiao 1996, Nicholas 1998, Frage 2002, and others). Nearly all is of liquid drops, whose works were divided by 0.78, the median ratio of the liquids' measured tensions to the calculated surface energies. Only six pairs on these crystals were scored, too few for a verdict. Changes between Ag, Cu, Co and Ni on TiN were 0.89 J/m² off, against 1.68 for predicting none. The one change of substrate was 2.7 J/m² off, against a single doubtful angle for Co on ZrN, so the least change is supported only for a change of metal. On TiN and TiC, Ag, Cu, Co and Sn came out 0.5 to 1.2 J/m² too high. Pairs that reacted in the laboratory or were disputed were left out, though some are allowed here, such as Co on TiC. The angle was not scored, and the height is unchecked. Those six are all on the rock salt structure. Two that were found later, Cu on Mo₂C and Ag on Ti₂SnC, were missed by 0.1 and 0.2 J/m². The second was calculated to wet fully, so its value is just twice silver's surface energy. The other structures are unchecked, as are films of Sb, Bi and compounds.", "properties": {"work of adhesion": {"bar": "missed, with an error in a change of 1.30 J/m² where at most 0.45 was allowed, on 4 independent changes where 8 were needed", "least_change_taken_as_resolved": "1.5 J/m²"}}}, "warnings": ["This face's ending names its highest atoms, or an ionic crystal's highest cation, which needn't make up its whole outer plane."], "work_of_adhesion_J_per_m2": 1.1, "work_to_part_J_per_m2": 2.06, "work_to_part_before_sides_relax_J_per_m2": 2.12, "work_to_part_by_PET_MAD_J_per_m2": 2.14, "given_back_as_sides_relax_J_per_m2": {"film": 0.04, "ceramic": 0.02}, "contact_angle_degrees": 0, "metal_surface_energy_J_per_m2": 0.55, "ceramic_surface_energy_mean_of_both_faces_J_per_m2": 2.55, "first_layer_above_highest_ceramic_atom_angstrom": 2.81, "first_layer_to_nearest_ceramic_atom": {"Ca–Al": {"least_angstrom": 7.42, "mean_angstrom": 7.51, "film_atoms": 6, "film_atoms_near_the_least": 6, "near_means_within_angstrom": 0.35}, "Ca–Ti": {"least_angstrom": 2.93, "mean_angstrom": 3.12, "film_atoms": 6, "film_atoms_near_the_least": 6, "near_means_within_angstrom": 0.35}, "Ca–N": {"least_angstrom": 4.04, "mean_angstrom": 4.17, "film_atoms": 6, "film_atoms_near_the_least": 6, "near_means_within_angstrom": 0.35}}, "in_the_top_angstrom_of_a_cell_of_the_bare_face": "1 Ti", "area_angstrom2": 91.7, "film_principal_strains": [0.0313, -0.0369], "angle_as_laid_between_film_shortest_in_plane_bond_and_face_shortest_repeat_degrees": 0.0, "k_mesh": [3, 3, 1], "crystals": ["Ti₂AlN is indexed in P63/mmc, with a = 2.971 Å, c = 13.601 Å, as DFT relaxed it. It started from the Materials Project's entry mp-4978, which PET-MAD relaxed first."], "structure_relaxed_by_PET_MAD": {"cell_angstrom": [[-8.913, 0.0, 0.0], [2.971, -10.292, 0.0], [0.0, 0.0, 33.887]], "elements": ["Al", "Al", "Al", "Al", "Al", "Al", "Al", "Al", "Al", "Al", "Al", "Al", "Ti", "Ti", "Ti", "Ti", "Ti", "Ti", "Ti", "Ti", "Ti", "Ti", "Ti", "Ti", "N", "N", "N", "N", "N", "N", "N", "N", "N", "N", "N", "N", "Ti", "Ti", "Ti", "Ti", "Ti", "Ti", "Ti", "Ti", "Ti", "Ti", "Ti", "Ti", "Al", "Al", "Al", "Al", "Al", "Al", "Al", "Al", "Al", "Al", "Al", "Al", "Ti", "Ti", "Ti", "Ti", "Ti", "Ti", "Ti", "Ti", "Ti", "Ti", "Ti", "Ti", "N", "N", "N", "N", "N", "N", "N", "N", "N", "N", "N", "N", "Ti", "Ti", "Ti", "Ti", "Ti", "Ti", "Ti", "Ti", "Ti", "Ti", "Ti", "Ti", "Ca", "Ca", "Ca", "Ca", "Ca", "Ca", "Ca", "Ca", "Ca", "Ca", "Ca", "Ca", "Ca", "Ca", "Ca", "Ca", "Ca", "Ca", "Ca", "Ca", "Ca", "Ca", "Ca", "Ca"], "positions_angstrom": [[-4.456, -6.004, 5.5], [-5.942, -3.431, 5.5], [-7.427, -0.858, 5.5], [-1.485, -6.004, 5.5], [-2.971, -3.431, 5.5], [-4.456, -0.858, 5.5], [-2.971, -8.576, 5.5], [1.486, -6.004, 5.5], [0.0, -3.431, 5.5], [-1.485, -0.858, 5.5], [0.0, -8.576, 5.5], [-5.942, -8.576, 5.5], [-2.971, -6.861, 7.725], [-4.456, -4.288, 7.725], [-5.942, -1.715, 7.725], [0.0, -6.861, 7.725], [-1.485, -4.288, 7.725], [-2.971, -1.715, 7.725], [-1.485, -9.434, 7.725], [-5.942, -6.861, 7.725], [-7.427, -4.288, 7.725], [0.0, -1.715, 7.725], [1.486, -9.434, 7.725], [-4.456, -9.434, 7.725], [-4.456, -7.719, 8.906], [-5.942, -5.146, 8.906], [-7.427, -2.573, 8.906], [-1.485, -7.719, 8.906], [-2.971, -5.146, 8.906], [-4.456, -2.573, 8.906], [-5.942, -0.0, 8.906], [1.486, -7.719, 8.906], [0.0, -5.146, 8.906], [-1.485, -2.573, 8.906], [-2.971, -0.0, 8.906], [0.0, -0.0, 8.906], [-4.456, -6.003, 10.068], [-5.942, -3.43, 10.068], [-7.427, -0.858, 10.068], [-1.485, -6.003, 10.068], [-2.971, -3.43, 10.068], [-4.456, -0.858, 10.068], [-2.971, -8.576, 10.068], [1.486, -6.003, 10.068], [0.0, -3.43, 10.068], [-1.486, -0.858, 10.068], [0.0, -8.576, 10.068], [-5.942, -8.576, 10.068], [-2.978, -6.852, 12.299], [-4.452, -4.29, 12.304], [-5.942, -1.72, 12.294], [0.001, -6.856, 12.295], [-1.489, -4.282, 12.3], [-2.964, -1.722, 12.301], [-1.485, -9.435, 12.291], [-5.938, -6.861, 12.303], [-7.427, -4.287, 12.298], [-0.004, -1.717, 12.297], [1.493, -9.437, 12.3], [-4.465, -9.432, 12.297], [-4.45, -6.008, 14.56], [-5.94, -3.441, 14.533], [-7.435, -0.863, 14.53], [-1.498, -5.994, 14.539], [-2.965, -3.431, 14.561], [-4.443, -0.877, 14.516], [-2.992, -8.568, 14.53], [1.487, -6.004, 14.529], [-0.003, -3.436, 14.539], [-1.484, -0.867, 14.555], [0.014, -8.585, 14.514], [-5.94, -8.591, 14.558], [-4.454, -7.725, 15.706], [-5.95, -5.148, 15.7], [-7.423, -2.583, 15.679], [-1.499, -7.712, 15.646], [-2.967, -5.15, 15.712], [-4.45, -2.58, 15.692], [-5.953, -0.003, 15.643], [1.486, -7.724, 15.68], [0.002, -5.147, 15.683], [-1.486, -2.574, 15.716], [-2.956, -0.014, 15.671], [-0.002, -0.008, 15.707], [-2.966, -6.873, 16.922], [-4.47, -4.294, 16.864], [-5.923, -1.698, 16.802], [-0.021, -6.893, 16.794], [-1.475, -4.295, 16.876], [-2.981, -1.713, 16.922], [-1.486, -9.44, 16.726], [-5.958, -6.865, 16.842], [-7.431, -4.295, 16.852], [0.017, -1.725, 16.84], [1.472, -9.429, 16.901], [-4.449, -9.453, 16.898], [-6.524, -2.591, 19.753], [-11.967, -4.316, 19.808], [-8.433, -5.993, 19.754], [-4.96, -7.749, 19.801], [-10.43, -9.455, 19.726], [-10.009, -0.883, 19.779], [-7.239, -0.028, 22.775], [-12.708, -1.715, 22.778], [-9.23, -3.454, 22.777], [-5.762, -5.154, 22.781], [-11.183, -6.901, 22.781], [-7.744, -8.585, 22.771], [-6.509, -2.594, 25.613], [-11.956, -4.31, 25.613], [-8.49, -6.025, 25.613], [-5.024, -7.74, 25.613], [-10.47, -9.455, 25.613], [-9.975, -0.879, 25.613], [-7.252, -0.021, 28.387], [-12.699, -1.737, 28.387], [-9.233, -3.452, 28.387], [-5.766, -5.167, 28.387], [-11.213, -6.882, 28.387], [-7.747, -8.598, 28.387]]}, "structure_relaxed_by_DFT": {"cell_angstrom": [[-8.913, 0.0, 0.0], [2.971, -10.292, 0.0], [0.0, 0.0, 33.887]], "elements": ["Al", "Al", "Al", "Al", "Al", "Al", "Al", "Al", "Al", "Al", "Al", "Al", "Ti", "Ti", "Ti", "Ti", "Ti", "Ti", "Ti", "Ti", "Ti", "Ti", "Ti", "Ti", "N", "N", "N", "N", "N", "N", "N", "N", "N", "N", "N", "N", "Ti", "Ti", "Ti", "Ti", "Ti", "Ti", "Ti", "Ti", "Ti", "Ti", "Ti", "Ti", "Al", "Al", "Al", "Al", "Al", "Al", "Al", "Al", "Al", "Al", "Al", "Al", "Ti", "Ti", "Ti", "Ti", "Ti", "Ti", "Ti", "Ti", "Ti", "Ti", "Ti", "Ti", "N", "N", "N", "N", "N", "N", "N", "N", "N", "N", "N", "N", "Ti", "Ti", "Ti", "Ti", "Ti", "Ti", "Ti", "Ti", "Ti", "Ti", "Ti", "Ti", "Ca", "Ca", "Ca", "Ca", "Ca", "Ca", "Ca", "Ca", "Ca", "Ca", "Ca", "Ca", "Ca", "Ca", "Ca", "Ca", "Ca", "Ca", "Ca", "Ca", "Ca", "Ca", "Ca", "Ca"], "positions_angstrom": [[-4.456, -6.004, 5.5], [-5.942, -3.431, 5.5], [-7.427, -0.858, 5.5], [-1.485, -6.004, 5.5], [-2.971, -3.431, 5.5], [-4.456, -0.858, 5.5], [-2.971, -8.576, 5.5], [1.486, -6.004, 5.5], [0.0, -3.431, 5.5], [-1.485, -0.858, 5.5], [0.0, -8.576, 5.5], [-5.942, -8.576, 5.5], [-2.971, -6.861, 7.725], [-4.456, -4.288, 7.725], [-5.942, -1.715, 7.725], [0.0, -6.861, 7.725], [-1.485, -4.288, 7.725], [-2.971, -1.715, 7.725], [-1.485, -9.434, 7.725], [-5.942, -6.861, 7.725], [-7.427, -4.288, 7.725], [0.0, -1.715, 7.725], [1.486, -9.434, 7.725], [-4.456, -9.434, 7.725], [-4.456, -7.719, 8.906], [-5.942, -5.146, 8.906], [-7.427, -2.573, 8.906], [-1.485, -7.719, 8.906], [-2.971, -5.146, 8.906], [-4.456, -2.573, 8.906], [-5.942, -0.0, 8.906], [1.486, -7.719, 8.906], [0.0, -5.146, 8.906], [-1.485, -2.573, 8.906], [-2.971, -0.0, 8.906], [0.0, -0.0, 8.906], [-4.456, -6.003, 10.068], [-5.942, -3.43, 10.068], [-7.427, -0.858, 10.068], [-1.485, -6.003, 10.068], [-2.971, -3.43, 10.068], [-4.456, -0.858, 10.068], [-2.971, -8.576, 10.068], [1.486, -6.003, 10.068], [0.0, -3.43, 10.068], [-1.486, -0.858, 10.068], [0.0, -8.576, 10.068], [-5.942, -8.576, 10.068], [-2.973, -6.86, 12.298], [-4.451, -4.29, 12.301], [-5.943, -1.716, 12.295], [-0.002, -6.859, 12.296], [-1.489, -4.288, 12.297], [-2.965, -1.717, 12.3], [-1.488, -9.434, 12.295], [-5.937, -6.866, 12.301], [-7.428, -4.288, 12.295], [-0.003, -1.715, 12.296], [1.49, -9.44, 12.3], [-4.459, -9.432, 12.297], [-4.451, -6.008, 14.558], [-5.939, -3.437, 14.537], [-7.431, -0.851, 14.538], [-1.497, -6.004, 14.545], [-2.965, -3.428, 14.558], [-4.447, -0.866, 14.533], [-2.982, -8.568, 14.543], [1.491, -6.004, 14.537], [-0.002, -3.432, 14.541], [-1.483, -0.861, 14.559], [0.009, -8.58, 14.532], [-5.94, -8.583, 14.56], [-4.455, -7.72, 15.726], [-5.946, -5.145, 15.72], [-7.423, -2.576, 15.685], [-1.495, -7.712, 15.696], [-2.971, -5.146, 15.724], [-4.45, -2.574, 15.715], [-5.95, 0.001, 15.689], [1.487, -7.723, 15.714], [0.001, -5.146, 15.691], [-1.488, -2.572, 15.731], [-2.958, -0.01, 15.706], [-0.002, -0.001, 15.73], [-2.969, -6.86, 16.912], [-4.469, -4.283, 16.854], [-5.936, -1.709, 16.811], [-0.009, -6.867, 16.809], [-1.474, -4.294, 16.862], [-2.977, -1.711, 16.909], [-1.486, -9.436, 16.776], [-5.954, -6.854, 16.851], [-7.433, -4.284, 16.855], [0.015, -1.725, 16.846], [1.478, -9.43, 16.892], [-4.45, -9.441, 16.887], [-6.528, -2.576, 19.726], [-11.967, -4.319, 19.726], [-8.45, -5.99, 19.728], [-4.969, -7.774, 19.729], [-10.446, -9.446, 19.711], [-10.007, -0.868, 19.732], [-7.244, -0.012, 22.718], [-12.699, -1.728, 22.71], [-9.23, -3.446, 22.706], [-5.759, -5.168, 22.703], [-11.2, -6.886, 22.713], [-7.74, -8.598, 22.712], [-6.504, -2.592, 25.543], [-11.951, -4.308, 25.543], [-8.485, -6.023, 25.543], [-5.019, -7.738, 25.543], [-10.466, -9.454, 25.543], [-9.97, -0.877, 25.543], [-7.247, -0.02, 28.317], [-12.694, -1.735, 28.317], [-9.228, -3.45, 28.317], [-5.762, -5.165, 28.317], [-11.208, -6.881, 28.317], [-7.742, -8.596, 28.317]]}, "work_of_adhesion_is_capped": "The calculated work to part is larger than the metal's own work of cohesion, so the work of adhesion is the latter. The work to part is the interface's, and a margin of under about 0.1 J/m² doesn't settle which would break first.", "run_times": ["search of a film's placings with PET-MAD (120 atoms): 58 s on 16 vCPUs (AMD EPYC).", "r²SCAN+rVV10 relaxation of a slab, 5 runs (24 to 120 atoms): 17 to 199 s each on 16 vCPUs (AMD EPYC, Intel Xeon)."]}